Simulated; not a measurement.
{"formula": "GdYRh2Ga", "space_group": "Imm2", "property": "orbital make-up of the electronic states", "method": {"name": "r²SCAN, with Löwdin's projections of the states", "program": "our DFT code", "known_error": "In our tests on 61 crystals, our DFT code and VASP agreed within 0.05 eV on a centre and 1 point on a share nine times in ten, but another choice of orbitals often changes a share by 10 to 60% of itself, and typically moves a centre by 0.1 eV, or by 0.3 for an early metal's d and 0.7 for a metal's p."}, "notes": ["Our DFT code projects the states on free atoms' orbitals, made orthogonal by Löwdin's method, and our own script averages over energy, so counts and shares are approximate.", "A shell's centre is the mean energy of the middle 80% of its filled states, over all its element's atoms, and its marks are the means around their 10% and 90% points. Its count includes its share of the bonds, so a formally empty shell has one too.", "r²SCAN puts Gd's filled 4f states about 3 eV too high, and its empty ones too low.", "Energies are from the Fermi level, and states are counted down to −12 eV, or −17 for Gd 5d, Y 4d, Ga 4s and Ga 4p. A shell may have gaps between its marks, so its centre is a mean and needn't be a level. Weight in a distant band can pull a mark far out, and the centre too.", "Densities of states are of both spins, and are converged to about 5%, except beside narrow peaks and in dips. Those at the Fermi level are averaged over about 0.1 eV, so beside a steep edge they take in its tail.", "The rest of the states lies in shells that aren't named, such as most elements' outer s, or in no orbital, as between the atoms. Most metals' empty p shells aren't projected on, so their neighbours' counts and shares take in part of that weight.", "The d shells of Gd and Y are wide enough to take in part of the neighbours' states, so their weight in the filled states and at the Fermi level can be too high.", "These states are calculated without spin–orbit coupling, which would split Gd 4f.", "The remaining notes are on the crystal's structure and ground state.", "r²SCAN can choose the wrong magnetic order in a metal."], "caution": "The crystal's structure or ground state is in some doubt; see the notes after the results.", "values": {"filled_shells": {"Gd 5d": {"electrons_per_atom": 2.0, "centre_eV": -2.46, "lower_mark_eV": -5.0, "upper_mark_eV": -0.4}, "Gd 4f": {"electrons_per_atom": 7.1, "centre_eV": -5.19, "lower_mark_eV": -5.2, "upper_mark_eV": -5.1}, "Y 4d": {"electrons_per_atom": 1.9, "centre_eV": -2.42, "lower_mark_eV": -5.0, "upper_mark_eV": -0.4}, "Rh 4d": {"electrons_per_atom": 8.4, "centre_eV": -2.55, "lower_mark_eV": -3.8, "upper_mark_eV": -1.3}, "Ga 4s": {"electrons_per_atom": 1.2, "centre_eV": -7.03, "lower_mark_eV": -7.8, "upper_mark_eV": -2.6}, "Ga 4p": {"electrons_per_atom": 2.2, "centre_eV": -2.96, "lower_mark_eV": -4.5, "upper_mark_eV": -0.5}}, "states_at_the_fermi_level_per_eV_per_atom": 0.48, "mean_states_per_eV_per_atom_in_ranges_from_the_fermi_level": {"−1.5 to 0 eV": 0.63, "−0.3 to 0 eV": 0.52, "0 to 0.3 eV": 0.59, "0 to 1.5 eV": 0.73}, "shares_at_the_fermi_level_percent": {"Rh 4d": 26, "Ga 4p": 20, "Y 4d": 20, "Gd 5d": 20, "Ga 4s": 2, "Gd 4f": 1, "the rest": 11}, "states_at_the_fermi_level_per_eV_per_atom_of_its_element": {"Gd 5d": 0.47, "Gd 4f": 0.029, "Y 4d": 0.48, "Rh 4d": 0.31, "Ga 4s": 0.04, "Ga 4p": 0.49}}, "structure": {"cell": {"a": 4.148, "b": 5.806, "c": 8.345}, "sites": [["Gd", "2a", 0, 0, 0], ["Y", "2a", 0, 0, 0.4015], ["Rh", "4d", 0, 0.257, 0.7014], ["Ga", "2b", 0, 0.5, 0.2006]], "relaxed_in": "r²SCAN", "starting_structure": "a calculated one from the Open Quantum Materials Database"}, "ground_state": {"method": "r²SCAN", "program": "our DFT code", "energy_above_hull_meV_per_atom": 0, "magnetic_order": "antiferromagnetic", "kind_of_order_is_decided_in_this_method": false}, "notes_on_the_results": {"notes": ["Within 1.5 eV of the Fermi level the density of states, per eV and atom and averaged over about 0.1 eV, is highest (1.07) at the upper end of that range. Within 1.5 eV of the Fermi level it is lowest (0.48) at the Fermi level.", "The remaining notes are on the crystal's structure and ground state.", "The magnetic order is undecided, since the lowest states are too close to rank with confidence."]}, "run_times": {"this_property": ["Our DFT code, r²SCAN single point with density of states (10 atoms, 294 k-points, 1,690-point k-mesh for the density of states, spin-polarised): 9.8 min on 16 vCPUs (Intel Xeon)."]}}